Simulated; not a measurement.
{"formula": "LiLuW2O8", "space_group": "P2/c", "property": "orbital make-up of the electronic states", "method": {"name": "r²SCAN, with Löwdin's projections of the states", "program": "our DFT code", "known_error": "In our tests on 61 crystals, our DFT code and VASP agreed within 0.05 eV on a centre and 1 point on a share nine times in ten, but another choice of orbitals often changes a share by 10 to 60% of itself, and typically moves a centre by 0.1 eV, or by 0.3 for an early metal's d and 0.7 for a metal's p."}, "notes": ["Our DFT code projects the states on free atoms' orbitals, made orthogonal by Löwdin's method, and our own script averages over energy, so counts and shares are approximate.", "A shell's centre is the mean energy of the middle 80% of its filled states, over all its element's atoms, and its marks are the means around their 10% and 90% points. Its count includes its share of the bonds, so a formally empty shell has one too.", "What a shell has below the lowest energy that is counted, as in the 2s bands of N, O and F, is left out, so its count can be short.", "Energies are from the valence-band top, and states are counted down to −12 eV. A shell may have gaps between its marks, so its centre is a mean and needn't be a level. Weight in a distant band can pull a mark far out, and the centre too.", "The shares of the highest filled and the lowest empty state are means over any states that are degenerate with them. Those within 0.3 eV can differ, since a flatter band nearby can outweigh that state.", "The rest of the states lies in shells that aren't named, such as most elements' outer s, or in no orbital, as between the atoms. Most metals' empty p shells aren't projected on, so their neighbours' counts and shares take in part of that weight.", "The d shell of Lu is wide enough to take in part of the neighbours' states, so its weight in the filled states can be too high.", "r²SCAN puts Lu's filled 4f levels too high, so their centre is too shallow, and their share of the highest filled states can be too high.", "These states are calculated without spin–orbit coupling, which would split Lu 4f and W 5d.", "The remaining notes are on the crystal's structure and ground state.", "In a wide-gap oxide of Ti, V, Nb, Ta, Mo or W, the gap in r²SCAN is typically 0 to 15% below the measured edge of absorption, by our tests."], "values": {"filled_shells": {"Lu 5d": {"electrons_per_atom": 1.1, "centre_eV": -3.04, "lower_mark_eV": -4.9, "upper_mark_eV": -0.9}, "Lu 4f": {"electrons_per_atom": 14.0, "centre_eV": -1.57, "lower_mark_eV": -2.0, "upper_mark_eV": -1.1}, "W 5d": {"electrons_per_atom": 3.0, "centre_eV": -3.94, "lower_mark_eV": -5.1, "upper_mark_eV": -2.0}, "O 2p": {"electrons_per_atom": 4.9, "centre_eV": -2.21, "lower_mark_eV": -4.7, "upper_mark_eV": -0.4}}, "shares_within_0.3_eV_of_the_valence_band_top_percent": {"O 2p": 94, "Lu 4f": 4, "W 5d": 1, "Lu 5d": 1, "the rest": 1}, "shares_within_0.3_eV_of_the_conduction_band_bottom_percent": {"W 5d": 68, "O 2p": 24, "Lu 5d": 4, "the rest": 4}, "shares_of_the_highest_filled_state_percent": {"O 2p": 94, "Lu 4f": 4, "W 5d": 1, "the rest": 1}, "shares_of_the_lowest_empty_state_percent": {"W 5d": 70, "O 2p": 21, "Lu 5d": 5, "the rest": 4}}, "structure": {"cell": {"a": 4.96, "b": 5.863, "c": 10.825, "beta": 115.05}, "sites": [["Li", "2e", 0, 0.2271, 0.25], ["Lu", "2f", 0.5, 0.8178, 0.25], ["W", "4g", 0.2654, 0.32, 0.0153], ["O", "4g", 0.1575, 0.3934, 0.5983], ["O", "4g", 0.2283, 0.1258, 0.1335], ["O", "4g", 0.2809, 0.136, 0.8865], ["O", "4g", 0.3446, 0.4056, 0.3885]], "relaxed_in": "r²SCAN", "starting_structure": "a calculated one from the Materials Project"}, "ground_state": {"method": "r²SCAN", "program": "our DFT code", "energy_above_hull_meV_per_atom": 0, "magnetic_order": "none"}, "notes_on_the_results": {"notes": ["The remaining notes are on the crystal's structure and ground state.", "An estimate puts this formula's other structure higher. It rests on a stored DFT result in VASP's r²SCAN, shifted by a fit to the scale of our DFT code's r²SCAN. Only the shift depends on a structure that a learned potential relaxed."]}, "run_times": {"this_property": ["Our DFT code, r²SCAN single point with density of states (24 atoms, 75 k-points, 660-point k-mesh for the density of states): 57 s on 16 vCPUs (AMD EPYC)."]}}